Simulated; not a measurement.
{"formula": "Yb3Co2H12", "space_group": "P-3m1", "property": "magnetic ground state among collinear orders", "method": {"name": "r²SCAN", "program": "dft", "known_error": "On compounds of Ce, Yb and the actinides in our tests, it told rightly whether a magnet has a net moment or is an antiferromagnet in 29 of 41, and gave moments to 30 of 43 that have no magnetic order. Its competing phases and elements may have used any of our builds. Put on one zero, their energies agreed within 0.13 meV per atom in nine of ten, but about one magnetic run in fifty ended in another state."}, "notes": ["The moments are spins alone, and a site's is that within a sphere whose radius is about 0.4 of its atom's shortest bond.", "A label such as Yb1 counts that element's sites, in the structure's order.", "The values with spin–orbit coupling rest on a further run, with no atom moved and the spins started along c. All the others leave it out.", "r²SCAN binds trivalent Yb too weakly, by about 0.6 eV for each Yb atom beyond its usual error, and divalent YbCl₂ by 0.4, in our tests against measurement.", "In our tests r²SCAN made most magnetic metals' net moments too large, a few by over half. A weak moment can be several times too large, and even a large one may not be real."], "caution": "Some of these results are doubtful; see the notes after them.", "structure": {"cell": {"a": 4.661, "c": 7.828}, "sites": [["Yb", "1a", 0, 0, 0], ["Yb", "2d", "1/3", "2/3", 0.3622], ["Co", "2d", "1/3", "2/3", 0.7477], ["H", "6i", 0.1774, 0.8226, 0.6324], ["H", "6i", 0.4877, 0.5123, 0.8639]], "relaxed_in": "r²SCAN", "starting_structure": "a guess, made by putting other elements into another crystal's structure, and relaxing or resizing it with learned potentials"}, "values": {"magnetic_order": "ferrimagnetic", "kind_of_order_is_decided_in_this_method": false, "net_moment_μB_per_formula_unit": 0.02, "magnetisation_T": 0.002, "site_moments_μB": {"Yb1": 0.04, "Yb2": 0.15, "Co": -0.12}, "spin_polarisation_at_fermi_level_percent": null, "with_spin_orbit": {"sizes_of_spin_moments_μB": {"Yb": 0.12, "Co": 0.18}, "net_spin_moment_μB_per_formula_unit": 0.1}, "without_it_on_the_same_k_points": {"sizes_of_spin_moments_μB": {"Yb": {"from": 0.03, "to": 0.14}, "Co": 0.1}, "net_spin_moment_μB_per_formula_unit": 0.05}, "list_of_orders": [{"order": "weak moments", "energy_meV_per_magnetic_atom": 0}, {"order": "no moments", "energy_meV_per_magnetic_atom": 0.3}, {"order": "spins opposed in 1/3 of the Yb2–Yb2 pairs at 3.45 Å and 1/3 at 6.28 Å", "energy_meV_per_magnetic_atom": 0.4}, {"order": "spins opposed in 1/3 of the Yb2–Yb2 pairs at 3.45 Å and 2/3 at 6.28 Å", "energy_meV_per_magnetic_atom": 0.4}]}, "ground_state": {"method": "r²SCAN", "program": "dft", "energy_above_hull_meV_per_atom": 0}, "notes_on_the_results": {"notes": ["By their coarse meshes of k-points, the list's energies can be several meV off.", "The magnetic order is undecided, since the lowest states are too close to rank with confidence. The values are for one of them. Spins are opposed in all of the Co–Yb2 pairs at 2.83 Å and in all at 3.02 Å. DFT often gives a metal weak moments that the real one lacks, so this one's may not be real.", "No state is clearly lower than this one, of those found from nine collinear starts. The list's distances and energies, per magnetic atom, are from rougher runs with fewer k-points, on the structure relaxed from parallel spins. With the full k-points, and relaxed only where that promised a gain, the best other state whose large spins aren't parallel (spins opposed in 1/3 of the pairs at 3.45 Å and 1/3 at 6.28 Å) lies 0.2 meV per magnetic atom higher. One rougher run, whose opposed spins are slight within the atomic spheres, ended 0.2 meV per magnetic atom above parallel spins, and isn't counted among the other states. The atoms that count as magnetic here are 2/3 of the Yb and all of the Co.", "r²SCAN puts ytterbium's filled 4f states too high, which often closes a gap, and then makes its magnetic order and spin polarisation unreliable. In that functional the crystal's electrons nearly fill whole bands, so the real one may well be a semiconductor.", "Its moment on Yb probably comes from its 4f states lying too high, since divalent Yb has none.", "No value is given for the spin polarisation at the Fermi level, since the states vary too steeply with energy there for an average to describe them."]}}